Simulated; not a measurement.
{"formula": "C13H14FIN2", "space_group": "P-1", "property": "relaxed structure and formation energy", "method": {"name": "r²SCAN+rVV10", "program": "dft", "known_error": "On molecular and organic crystals with hydrogen in our tests, none with a Hubbard U, it put 14 formation energies 0.1 eV per atom below their measured enthalpies, and made volumes 5% too small, on average. Its competing phases and elements may have used any of our builds. Put on one zero, their energies agreed within 0.13 meV per atom in nine of ten, but about one magnetic run in fifty ended in another state."}, "notes": ["The values with spin–orbit coupling rest on a further run, with no atom moved. All the others leave it out.", "The hull is built from a list of measured and predicted phases of these elements, in the same method. Most of those were relaxed by a learned potential and then loosely by DFT, which in a few left the potential's cell as it was.", "The formation energy leaves out zero-point energy, which matters with so much hydrogen.", "The cohesive energy is relative to free atoms, and not to free molecules.", "An organic compound can lie far above the hull and still keep, since its bonds change only over high barriers.", "The groups are judged by their atoms' distances, and leave out bonds to metals.", "A label such as C1 counts that element's sites, in the structure's order.", "The formation energy is relative to graphite, H₂ molecules, N₂ molecules, solid I₂ and F₂ molecules.", "Our list of phases has no other structure of this formula, so none was compared.", "In a crystal of molecules, the gap in r²SCAN+rVV10 was typically 35 to 45% narrower than by G₀W₀ in our tests."], "structure": {"cell": {"a": 7.305, "b": 9.159, "c": 9.814, "alpha": 75.15, "beta": 85.22, "gamma": 79.27}, "sites": [["C", "2i", 0.0076, 0.1243, 0.3031], ["C", "2i", 0.0396, 0.1782, 0.9062], ["C", "2i", 0.0263, 0.696, 0.3802], ["C", "2i", 0.043, 0.603, 0.7888], ["C", "2i", 0.0811, 0.2559, 0.2285], ["C", "2i", 0.1392, 0.775, 0.1427], ["C", "2i", 0.1553, 0.2571, 0.666], ["C", "2i", 0.1885, 0.195, 0.8087], ["C", "2i", 0.1761, 0.7117, 0.2834], ["C", "2i", 0.1758, 0.8599, 0.6474], ["C", "2i", 0.2243, 0.6016, 0.736], ["C", "2i", 0.3333, 0.3857, 0.1094], ["C", "2i", 0.384, 0.1007, 0.2035], ["H", "2i", -0.0013, 0.4956, 0.8416], ["H", "2i", 0.0604, 0.1301, 1.0178], ["H", "2i", 0.0525, 0.6469, 0.491], ["H", "2i", 0.0917, 0.011, 0.3232], ["H", "2i", 0.2319, 0.9609, 0.5889], ["H", "2i", 0.2457, 0.4585, 0.0245], ["H", "2i", 0.3299, 0.1594, 0.845], ["H", "2i", 0.3183, 0.6762, 0.3174], ["H", "2i", 0.3198, 0.493, 0.7496], ["H", "2i", 0.3371, 0.0192, 0.1551], ["H", "2i", 0.3437, 0.4517, 0.1863], ["H", "2i", 0.3948, 0.0491, 0.3168], ["H", "2i", 0.4719, 0.3543, 0.065], ["H", "2i", 0.5221, 0.1185, 0.1602], ["N", "2i", 0.2588, 0.2469, 0.175], ["N", "2i", 0.294, 0.7263, 0.6659], ["I", "2i", 0.3823, 0.277, 0.5177], ["F", "2i", 0.2851, 0.7919, 0.0483]], "relaxed_in": "r²SCAN+rVV10", "before_relaxation": {"source": "a measured one from the Crystallography Open Database", "space_group": "P-1", "cell": {"a": 7.471, "b": 9.336, "c": 9.925, "alpha": 74.87, "beta": 84.32, "gamma": 79.37}, "sites": [["C", "2i", 0.0041, 0.1245, 0.3026], ["C", "2i", 0.0232, 0.1851, 0.9009], ["C", "2i", 0.0237, 0.696, 0.3847], ["C", "2i", 0.0413, 0.6083, 0.7862], ["C", "2i", 0.0788, 0.2534, 0.2292], ["C", "2i", 0.1477, 0.7676, 0.1521], ["C", "2i", 0.1502, 0.2573, 0.6652], ["C", "2i", 0.1741, 0.1985, 0.8075], ["C", "2i", 0.1754, 0.7083, 0.2918], ["C", "2i", 0.1751, 0.8596, 0.6466], ["C", "2i", 0.2193, 0.6065, 0.7318], ["C", "2i", 0.3294, 0.3805, 0.1104], ["C", "2i", 0.3764, 0.1007, 0.2015], ["H", "2i", 0.0001, 0.5169, 0.8337], ["H", "2i", 0.0372, 0.1445, 0.9982], ["H", "2i", 0.0389, 0.6558, 0.482], ["H", "2i", 0.077, 0.0275, 0.3168], ["H", "2i", 0.2205, 0.9484, 0.5968], ["H", "2i", 0.2516, 0.4447, 0.0366], ["H", "2i", 0.2936, 0.1675, 0.8408], ["H", "2i", 0.2953, 0.6764, 0.3241], ["H", "2i", 0.2968, 0.5116, 0.7448], ["H", "2i", 0.3298, 0.0303, 0.1614], ["H", "2i", 0.3357, 0.4349, 0.1815], ["H", "2i", 0.3846, 0.0596, 0.3026], ["H", "2i", 0.4523, 0.3537, 0.07], ["H", "2i", 0.4977, 0.1157, 0.1588], ["N", "2i", 0.2533, 0.2444, 0.1744], ["N", "2i", 0.2908, 0.7283, 0.6621], ["I", "2i", 0.379, 0.2732, 0.5229], ["F", "2i", 0.2961, 0.7816, 0.0608]]}}, "values": {"formation_energy_eV_per_atom": -0.088, "energy_above_hull_meV_per_atom": 258, "cohesive_energy_eV_per_atom": 4.76, "band_gap_eV": 3.33, "gap_is_direct": false, "least_direct_gap_eV": 3.36, "density_g_per_cm3": 1.83, "volume_Å3_per_atom": 10.05, "magnetic_order": "none", "formation_energy_with_spin_orbit_eV_per_atom": -0.087, "band_gap_with_spin_orbit_eV": 3.33, "least_direct_gap_with_spin_orbit_eV": 3.36, "covalent_groups_of_non_metals_per_formula_unit": {"C7H10N2": 1, "C6H4FI": 1}, "dimensions_of_bonding": 0, "is_polar": false, "nearest_neighbours_Å": {"C–H": 1.08, "C–N": 1.34, "C–F": 1.36, "C–C": 1.38, "C–I": 2.12}, "neighbours": {"C1, C2, C3, C4, C8 and C9": "1 H at 1.08 Å and 2 C at 1.38 to 1.41 Å (C–C–C 118 to 120°)", "C5": "1 N at 1.36 Å and 2 C at 1.41 Å", "C6": "1 F at 1.36 Å and 2 C at 1.38 Å", "C7": "2 C at 1.39 Å (120° apart) and 1 I at 2.12 Å", "C10 and C11": "1 H at 1.09 Å, 1 N at 1.34 Å and 1 C at 1.38 Å (N–C–C 125°)", "C12 and C13": "3 H at 1.09 to 1.10 Å and 1 N at 1.45 Å", "H1, H2, H3, H4, H5, H6, H7, H8, H9, H10, H11, H12, H13 and H14": "1 C at 1.08 to 1.10 Å", "N1": "3 C (1 at 1.36 and 2 at 1.45 Å)", "N2": "2 C at 1.34 Å (116° apart)", "I": "1 C at 2.12 Å", "F": "1 C at 1.36 Å"}, "lowest_mixture_of_other_formulas": [{"formula": "C", "share_of_atoms": 0.371}, {"formula": "CH4", "space_group": "I-43m", "share_of_atoms": 0.242, "formation_energy_eV_per_atom": -0.258, "structure_is_from": "the Materials Project"}, {"formula": "NH4I", "space_group": "P4/nmm", "share_of_atoms": 0.194, "formation_energy_eV_per_atom": -0.499, "structure_is_from": "the Materials Project"}, {"formula": "NH4F", "space_group": "P-43m", "share_of_atoms": 0.194, "formation_energy_eV_per_atom": -0.962, "structure_is_from": "our own calculations"}], "energy_above_that_mixture_meV_per_atom": 258}, "measured": ["Measured at 110 K: a = 7.471 Å, b = 9.336 Å, c = 9.925 Å, α = 74.87°, β = 84.32° and γ = 79.37° (Crystal Growth & Design, 2009; COD 4511071). The relaxed volume is 5.0% smaller. In the measured cell, the relaxed fractional coordinates put every atom but H within 0.16 Å of its measured place, and every H within 0.28 Å. A measured place of H is often rough, above all where it was found with X-rays, which hardly see H and put it too near the atom that it is bonded to."], "notes_on_the_results": {"notes": ["DFT reaches this structure both by itself and after a learned potential has taken the relaxation's first steps. No distortion of lower symmetry was looked for, except any that an order of spins or orbitals brings, so the crystal may be unstable against one.", "The strongest bonds, judged by their lengths, form separate C₇H₁₀N₂ and C₆H₄IF groups, and the shortest contact between those is H–F at 2.39 Å. Between atoms other than H it is N–I at 2.85 Å.", "The NH₄F in the mixture lies 11 meV per atom below a measured form, which is in space group P6_3mc (COD 2107259).", "No moments survive from a start with parallel spins.", "The band gap is indirect, from the zone-boundary point k = (0.5, 0, 0) to a point near k = (−0.1, 0.21, 0.39). The least direct gap lies at a point near k = (0.43, 0.21, 0.3). Here k is in the reciprocal axes of the conventional cell."]}, "run_times": {"relaxation_and_ground_state": ["The learned potential PET-MAD, first guess at the structure, which DFT may not use (62 atoms): 49 s on 4 vCPUs (AMD EPYC).", "r²SCAN+rVV10 single point, 3 runs (62 atoms): from 5 s (12 k-points) to 36 s (18 k-points, spin-polarised) on 16 vCPUs, summing to 76 s.", "r²SCAN+rVV10 relaxation, 4 runs (62 atoms): from 12 s (18 k-points, 2 steps) to 30 s (18 k-points, 14 steps) on 16 vCPUs (AMD EPYC), summing to 89 s.", "r²SCAN+rVV10 single point with band energies, 3 runs (62 atoms, 18 k-points): from 9 s (bands at 15 k-points) to 21 s (bands at 78 k-points) on 16 vCPUs (AMD EPYC), summing to 46 s.", "r²SCAN+rVV10+SOC single point with band energies (62 atoms, 12 k-points, bands at 15 k-points): 18 s on 16 vCPUs (AMD EPYC).", "Together these used 64 vCPU-minutes."]}}